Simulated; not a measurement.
{"formula": "Ni3Cu", "space_group": "Pmm2", "property": "magnetocrystalline anisotropy and orbital moments", "method": {"name": "r²SCAN with spin–orbit coupling, in the projected form, by second variation, summed by tetrahedra", "program": "dft", "known_error": "On 20 ferromagnetic metals in our tests, given their measured structures and orders, it had the measured easy direction for 16 and the anisotropy constant within a factor of two for 10, but another order can reverse its sign. r²SCAN has no unique form for spins that can tilt. On 60 random magnets with small cells, in the DFT code but with smearing, older PAW data and coarser k-meshes, the spin–orbit part in its multicollinear form, which we trust less, differed from the projected form's by a median of 21%, and had the other sign for 6. In the projected form, second variation came within 10% of self-consistent runs for 56 of the 58 of those that had both."}, "notes": ["The anisotropy is for 0 K, and includes the dipolar energy. We haven't tested the orbital moments against measurements.", "An element's sites are numbered as they come in the structure.", "The remaining notes are on the crystal's structure and ground state.", "r²SCAN can give a metal moments that are too large, or that the real one lacks, and can choose the wrong order."], "caution": "Some of these results are doubtful; see the notes after them.", "values": {"anisotropy_constant_MJ_per_m3": 0.19, "anisotropy_energy_meV_per_magnetic_atom": 0.017, "easy_axis": "a", "hard_axis": "c", "direction_is_clear_of_the_k_point_error": false, "spin_magnetisation_T": 0.55, "orbital_moments_μB": {"spins along a": {"Ni1": 0.048, "Ni2": 0.056, "Ni3": 0.049}, "spins along b": {"Ni1": 0.051, "Ni2": 0.045, "Ni3": 0.054}}}, "structure": {"cell": {"a": 2.463, "b": 4.054, "c": 4.301}, "sites": [["Ni", "1a", 0, 0, 0], ["Ni", "1b", 0, 0.5, 0.3255], ["Ni", "1c", 0.5, 0, 0.4945], ["Cu", "1d", 0.5, 0.5, 0.8259]], "relaxed_in": "r²SCAN", "starting_structure": "a calculated one from the Alexandria database"}, "ground_state": {"method": "r²SCAN", "program": "dft", "energy_above_hull_meV_per_atom": 65, "magnetic_order": "ferromagnetic"}, "notes_on_the_results": {"notes": ["Spin–orbit coupling is added to the collinear state by second variation. In r²SCAN the spin moments within atomic spheres are Ni1 0.70, Ni2 0.72, Ni3 0.80 μB.", "The easiest direction comes out as a. Spins along b cost 0.0169 meV per magnetic atom more, and along c, the hardest, 0.0504. The barrier between the first two is K = 0.189 MJ/m³, to within about 0.105 from the k-points and how they are summed. K is too near its error, so which direction is easier isn't settled.", "In meV per magnetic atom, the energy along b less that along a is made of +0.0110 from spin–orbit coupling in second variation with smearing, +0.0044 from removing the smearing and +0.0015 from the dipolar fields between the atoms (without a sample's shape). Half the change in each element's spin–orbit energy is Ni +0.0233, Cu −0.0117. That splits what two elements cause together equally between them, and would add up to the first part if second order were exact.", "Orbital moments are means over a site's atoms, projected on orthogonalised (Löwdin) atomic orbitals, in second variation, and positive where parallel to the atom's spin.", "The anisotropy field 2|K|/M would be 0.86 T and the hardness 0.88, but no field, magnetic hardness or energy product is given as a value, since K's sign isn't settled.", "The dipolar part is summed over the spin density of the run without spin–orbit coupling. It leaves out each atom's field on itself, taking an atom to be all the points that lie nearest to it. With touching spheres as the atoms, it would be +0.0014 meV per magnetic atom, in place of +0.0015.", "In its projected form, r²SCAN sees the spin density only along the direction that is being tested, so a tilt of the spins away from that direction has no exchange field.", "The finest k-mesh has 27,648 points. The directions' energies are summed on it by tetrahedra, which have no smearing but converge more slowly with the k-mesh. The density, the spin and orbital moments and the elements' shares have a Gaussian smearing of 0.1 eV. The PAW data and the cutoff, of 528 eV, are the defaults of the DFT code.", "The remaining notes are on the crystal's structure and ground state.", "Another structure of this formula, one from Alexandria in space group R-3m, lies 39 meV per atom below the crystal."]}, "run_times": {"this_property": ["r²SCAN single point (4 atoms, 1,024 k-points, spin-polarised): 47 s on 4 vCPUs (Intel Xeon).", "NumPy and SciPy, dipolar sum over the spin density: 2 s on 4 vCPUs (Intel Xeon).", "r²SCAN single point with force-theorem magnetic anisotropy, continued from the converged state, 2 runs (4 atoms, 1,024 k-points, spin-polarised): 5.7 min (8,192-point k-mesh for the non-self-consistent bands) and 13 min (27,648-point k-mesh for the non-self-consistent bands) on 4 vCPUs (Intel Xeon).", "Together these used 79 vCPU-minutes."]}}